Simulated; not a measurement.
{"material": "amorphous SiO₂/largely crystalline HfO₂ with an oxide layer of Ba, at 3.6×10¹⁴ cations/cm²", "family": "thinner and thicker dipole layers between amorphous silica and largely crystalline hafnia", "design": {"dopant": "Ba", "codopant": null, "share": 50, "cations": 4}, "added_cations_1e14_per_cm2": {"Ba": 3.63}, "method": "Learned potentials made this structure. NEP89 quenched the two films, and PET-MAD relaxed them, and then, with every mass set to 25 u, melted the middle of the stack at 5000 K, held it at 3200 K for 4.5 ps, cooled it to 1400 K in 9 ps and then to 100 K, and relaxed it. r²SCAN at 500 eV (PAW, Γ point, dipole correction) then relaxed it for up to 12 steps, towards 0.12 eV/Å. Atoms tagged 0 stayed where the potentials put them, and those tagged 2 moved as one body. The undoped stacks' and crystalline oxides' values were calculated beforehand in the DFT code, with the same PAW files. A threshold shift is the vacuum step of a blank, which is the same stack with a layer of HfO₂, less this stack's. The blank's layer has as many cations as this one. What HSE06 adds to the blank is taken from a blank with eight. No cell was tested for whether bonds still join the silica to the hafnia.", "check_against_measurements": "At this dose the method failed its check. With La, Al and Y, mean shifts from the blank were 0.165 V off, where predicting no shift gives 0.166, though the three came out in the measured order. From the stack with no layer, which wasn't the check's zero, they were 0.05 V off. The measured values were interpolated or scaled from other doses, and the other elements and quantities are unchecked at this one. No measured shift was compared for Ba.", "limits": "There is no silicon channel, gate metal or fixed charge, and the layer was put at the interface by hand. The potentials have no explicit long-range electrostatics. PET-MAD's energies favour large dipoles more than r²SCAN's do, so it probably exaggerates differences between layers. The slab's free faces can set its gap. The melt's height is fixed by an assumed volume for each oxide, which the added thickness mostly repeats.", "note": "This is one small glass. Its step scatters from glass to glass by 0.6 to 1.2 V, depending on the layer, so only the mean of many is a prediction. A state's shares are as the DFT code divides it among the atoms, and another division would give other shares.", "zero_of_the_shifts": "The blank only adds HfO₂ to HfO₂, which should shift nothing, yet its vacuum step lies 0.21 ± 0.05 V from that of the stack with no layer, for an unknown cause. So the zero of these shifts is unsure by about that much, and those from the blank were mostly more negative than the measured ones.", "threshold_shift_of_all_cells_V": {"mean": -0.871, "standard_error": 0.087, "cells": 127, "mean_from_the_stack_with_no_layer": -0.658}, "r2SCAN": {"vacuum_step_hafnia_less_silica_eV": -0.799, "slab_gap_eV": 4.158, "highest_filled_state_shares": {"Si": 0.05, "O": 0.94, "Hf": 0.01, "Ba": 0.01}, "lowest_empty_state_shares": {"Si": 0.0, "O": 0.39, "Hf": 0.6, "Ba": 0.0}, "threshold_shift_V": -0.746, "largest_force_left_eV_per_angstrom": 0.052, "dopants": {"Ba": {"effective_coordination_number": 5.66, "oxygen_bond_angstrom": 2.734, "share_of_its_oxygens_on_Si": 0.65, "share_of_its_oxygens_on_Hf": 0.43}}, "Si_O_Si_bridges": 43, "oxygens_on_one_Si": 10, "O_O_bonds": 0}, "structure_from_the_learned_potentials": {"cell_angstrom": [10.5, 10.5, 28.0], "elements": "Si O Si Si Si O O O O Si O O Si O O O O O Si O O Si O O Si Si O Si O Si O O O O Si O O Si O Si O O O Si Si O Si Si Si O Si O O O Si O O O O O O O O Si O O O O O Si O O O Hf Hf Hf Hf Hf Hf O Hf O Hf O O O O O Hf Hf O O O O Hf O O O Hf O O O O O Hf O O O O Hf Hf Hf Hf O O O O O O O O Hf O Hf O O O Hf O O O O Hf O O O O Hf O Hf O O Hf O Ba Ba Ba O Ba O O O", "tags": "11110110001110111110001100100110001001000111100100111100011001000011011112122121111121212221122221111212121121221211221111211221112211222222122211111111", "positions_angstrom": [[8.357, 8.874, 12.09], [6.75, 9.284, 12.051], [3.716, 5.86, 15.929], [2.303, 7.337, 9.56], [8.864, 7.868, 6.425], [10.149, 2.129, 12.171], [3.358, 5.1, 12.152], [5.533, 2.681, 6.763], [7.373, 4.471, 6.123], [2.384, 2.802, 8.978], [2.49, 9.954, 12.974], [9.281, 3.924, 10.352], [5.007, 5.023, 11.848], [10.433, 10.126, 8.653], [4.723, 9.997, 10.378], [9.125, 1.393, 9.88], [8.684, 8.377, 10.543], [3.369, 1.769, 9.809], [7.774, 7.534, 9.475], [9.747, 3.645, 5.474], [7.304, 3.575, 8.567], [9.928, 2.061, 5.854], [2.406, 5.944, 15.038], [8.71, 7.864, 13.253], [4.35, 5.27, 8.882], [6.373, 3.944, 7.273], [2.425, 8.665, 10.49], [0.784, 9.171, 7.641], [3.167, 4.187, 8.763], [1.93, 5.901, 12.094], [1.627, 6.171, 10.487], [6.188, 0.344, 5.744], [8.029, 0.079, 7.589], [1.421, 7.861, 8.327], [10.054, 2.539, 10.587], [2.064, 2.247, 7.515], [4.922, 0.519, 8.096], [5.975, 2.028, 12.135], [10.311, 8.581, 6.504], [8.949, 4.845, 6.255], [3.718, 6.763, 8.962], [2.022, 7.419, 12.728], [9.153, 6.282, 18.932], [8.49, 4.57, 9.115], [4.765, 0.922, 9.662], [1.906, 10.106, 6.958], [2.13, 1.106, 6.382], [8.935, 1.319, 13.028], [5.07, 1.144, 6.596], [5.334, 5.141, 7.614], [5.557, 8.8, 11.05], [4.417, 8.252, 12.092], [5.878, 1.749, 10.5], [7.915, 5.949, 9.689], [7.746, 10.481, 5.983], [3.649, 1.097, 5.798], [9.071, 6.394, 5.75], [5.155, 4.95, 10.225], [5.344, 3.509, 12.397], [9.815, 1.931, 7.483], [0.899, 1.515, 5.383], [5.067, 1.087, 13.048], [9.45, 4.824, 7.812], [9.256, 0.728, 8.422], [8.181, 7.773, 7.91], [7.981, 8.925, 5.544], [0.808, 5.098, 12.902], [7.554, 2.003, 12.522], [8.751, 1.072, 5.266], [2.821, 8.697, 12.068], [6.232, 7.939, 9.85], [1.075, 2.756, 9.986], [1.918, 0.481, 18.881], [7.166, 9.114, 22.304], [5.446, 7.664, 17.499], [8.916, 6.53, 21.206], [5.414, 1.278, 21.203], [3.564, 5.053, 18.682], [5.414, 6.527, 21.207], [6.963, 3.746, 16.655], [7.256, 4.893, 18.477], [3.678, 1.532, 16.99], [8.765, 2.511, 16.401], [0.925, 4.528, 16.891], [1.913, 10.409, 22.674], [5.494, 9.104, 18.951], [0.169, 5.121, 20.726], [1.819, 6.144, 19.154], [0.166, 9.117, 22.305], [1.914, 6.528, 21.21], [0.162, 10.37, 20.721], [3.555, 6.631, 17.387], [2.104, 3.549, 18.768], [3.663, 10.366, 20.719], [0.166, 3.864, 22.307], [7.166, 2.391, 20.915], [1.913, 2.715, 22.731], [5.413, 6.31, 19.081], [8.936, 7.705, 17.366], [1.649, 3.094, 14.972], [8.823, 1.083, 19.056], [8.916, 7.966, 22.732], [10.403, 9.186, 16.986], [5.414, 10.407, 22.676], [7.205, 10.261, 18.539], [0.166, 7.647, 20.915], [3.917, 4.284, 16.601], [5.063, 6.666, 15.478], [8.913, 10.407, 22.68], [3.847, 10.397, 18.44], [8.916, 1.279, 21.205], [3.666, 9.114, 22.304], [10.444, 10.488, 18.5], [1.915, 7.968, 22.734], [5.421, 1.146, 18.957], [8.997, 3.785, 18.221], [7.167, 10.364, 20.72], [3.664, 7.64, 20.918], [4.131, 9.239, 16.856], [8.844, 9.067, 18.917], [7.211, 6.423, 17.213], [5.472, 2.522, 17.324], [0.165, 2.398, 20.912], [1.899, 2.653, 16.882], [0.116, 1.664, 17.106], [7.166, 7.641, 20.916], [8.912, 5.156, 22.677], [0.548, 4.975, 14.958], [7.19, 8.867, 16.913], [9.306, 3.928, 15.146], [5.415, 2.715, 22.729], [3.661, 5.114, 20.724], [0.248, 4.854, 18.7], [5.447, 3.819, 18.791], [7.163, 5.115, 20.721], [3.664, 2.392, 20.916], [5.413, 5.156, 22.679], [3.664, 3.863, 22.307], [8.917, 2.715, 22.733], [1.912, 1.28, 21.202], [5.948, 6.068, 12.515], [5.415, 7.966, 22.73], [7.165, 3.862, 22.305], [1.915, 5.158, 22.686], [5.22, 9.54, 14.474], [0.34, 8.862, 14.468], [7.432, 5.749, 14.459], [9.129, 10.284, 12.457], [2.59, 2.177, 12.793], [7.066, 1.222, 16.947], [9.045, 1.302, 14.627], [9.896, 6.661, 15.82]]}, "structure_after_r2SCAN": {"cell_angstrom": [10.5, 10.5, 28.0], "elements": "Si O Si Si Si O O O O Si O O Si O O O O O Si O O Si O O Si Si O Si O Si O O O O Si O O Si O Si O O O Si Si O Si Si Si O Si O O O Si O O O O O O O O Si O O O O O Si O O O Hf Hf Hf Hf Hf Hf O Hf O Hf O O O O O Hf Hf O O O O Hf O O O Hf O O O O O Hf O O O O Hf Hf Hf Hf O O O O O O O O Hf O Hf O O O Hf O O O O Hf O O O O Hf O Hf O O Hf O Ba Ba Ba O Ba O O O", "tags": "11110110001110111110001100100110001001000111100100111100011001000011011112122121111121212221122221111212121121221211221111211221112211222222122211111111", "positions_angstrom": [[8.399, 8.839, 12.011], [6.812, 9.3, 11.947], [4.074, 5.555, 15.737], [2.304, 7.327, 9.555], [8.864, 7.868, 6.425], [10.225, 2.097, 12.126], [3.491, 5.075, 12.047], [5.533, 2.681, 6.763], [7.373, 4.471, 6.123], [2.384, 2.802, 8.978], [2.536, 9.891, 12.959], [9.29, 3.927, 10.356], [5.134, 4.996, 11.786], [10.433, 10.126, 8.653], [4.721, 9.999, 10.374], [9.119, 1.41, 9.868], [8.728, 8.305, 10.494], [3.397, 1.782, 9.799], [7.772, 7.503, 9.452], [9.747, 3.645, 5.474], [7.304, 3.575, 8.567], [9.928, 2.061, 5.854], [2.775, 5.596, 14.83], [8.699, 7.867, 13.218], [4.35, 5.27, 8.882], [6.373, 3.944, 7.273], [2.448, 8.635, 10.505], [0.784, 9.171, 7.641], [3.167, 4.187, 8.763], [2.047, 5.827, 12.045], [1.652, 6.143, 10.468], [6.188, 0.344, 5.744], [8.029, 0.079, 7.589], [1.421, 7.861, 8.327], [10.072, 2.541, 10.566], [2.064, 2.247, 7.515], [4.922, 0.519, 8.096], [6.078, 1.991, 12.104], [10.311, 8.581, 6.504], [8.949, 4.845, 6.255], [3.718, 6.763, 8.962], [2.119, 7.329, 12.723], [9.509, 6.029, 18.747], [8.492, 4.558, 9.112], [4.788, 0.923, 9.657], [1.906, 10.106, 6.958], [2.13, 1.106, 6.382], [9.051, 1.225, 12.939], [5.07, 1.144, 6.596], [5.334, 5.141, 7.614], [5.584, 8.798, 11.002], [4.488, 8.217, 12.064], [5.941, 1.725, 10.466], [7.896, 5.925, 9.679], [7.746, 10.481, 5.983], [3.649, 1.097, 5.798], [9.071, 6.394, 5.75], [5.224, 4.899, 10.163], [5.498, 3.493, 12.366], [9.815, 1.931, 7.483], [0.899, 1.515, 5.383], [5.176, 1.032, 12.997], [9.45, 4.824, 7.812], [9.256, 0.728, 8.422], [8.181, 7.773, 7.91], [7.981, 8.925, 5.544], [0.954, 4.942, 12.799], [7.656, 1.946, 12.514], [8.751, 1.072, 5.266], [2.889, 8.631, 12.073], [6.238, 7.947, 9.79], [1.079, 2.759, 9.958], [2.265, 0.22, 18.694], [7.526, 8.836, 22.111], [5.781, 7.374, 17.31], [9.276, 6.252, 21.012], [5.774, 1.0, 21.01], [3.894, 4.76, 18.497], [5.774, 6.249, 21.014], [7.294, 3.49, 16.511], [7.575, 4.633, 18.3], [4.019, 1.241, 16.803], [9.073, 2.273, 16.298], [1.327, 4.288, 16.75], [2.273, 10.131, 22.481], [5.844, 8.818, 18.759], [0.529, 4.843, 20.533], [2.174, 5.876, 18.969], [0.526, 8.838, 22.112], [2.274, 6.25, 21.017], [0.522, 10.092, 20.528], [3.89, 6.328, 17.189], [2.459, 3.253, 18.603], [4.023, 10.087, 20.526], [0.526, 3.586, 22.114], [7.526, 2.113, 20.722], [2.273, 2.436, 22.538], [5.769, 6.027, 18.878], [9.257, 7.452, 17.198], [1.908, 2.815, 14.84], [9.163, 0.818, 18.849], [9.276, 7.687, 22.539], [10.757, 8.915, 16.833], [5.774, 10.128, 22.483], [7.536, 9.991, 18.348], [0.526, 7.369, 20.722], [4.287, 3.985, 16.419], [5.416, 6.376, 15.306], [9.273, 10.129, 22.487], [4.184, 10.122, 18.261], [9.276, 1.001, 21.012], [4.026, 8.836, 22.11], [10.793, 10.227, 18.321], [2.275, 7.69, 22.54], [5.763, 0.866, 18.774], [9.339, 3.532, 18.071], [7.527, 10.086, 20.526], [4.024, 7.362, 20.725], [4.445, 8.945, 16.697], [9.172, 8.798, 18.732], [7.565, 6.156, 17.027], [5.794, 2.258, 17.158], [0.525, 2.12, 20.719], [2.231, 2.365, 16.722], [0.446, 1.384, 16.934], [7.526, 7.363, 20.723], [9.272, 4.878, 22.484], [0.835, 4.781, 14.865], [7.525, 8.608, 16.713], [9.629, 3.687, 15.05], [5.775, 2.436, 22.536], [4.021, 4.835, 20.53], [0.586, 4.608, 18.526], [5.784, 3.535, 18.638], [7.523, 4.837, 20.528], [4.024, 2.113, 20.723], [5.773, 4.878, 22.486], [4.024, 3.585, 22.114], [9.277, 2.437, 22.54], [2.272, 1.002, 21.008], [6.101, 6.056, 12.391], [5.775, 7.688, 22.537], [7.525, 3.584, 22.112], [2.275, 4.879, 22.493], [5.539, 9.437, 14.418], [0.396, 8.865, 14.327], [7.724, 5.528, 14.23], [9.221, 10.232, 12.279], [2.712, 2.072, 12.651], [7.377, 0.954, 16.77], [9.236, 1.071, 14.517], [10.23, 6.431, 15.627]]}, "run_times": ["melt and quench of 2 cells with the learned potential PET-MAD, 64 runs (152 atoms): 2,449 to 5,325 s each on 4 vCPUs (AMD EPYC, Intel Xeon).", "r²SCAN relaxation, 127 runs (152 atoms): 85 to 1,193 s each on 16 vCPUs (AMD EPYC, Intel Xeon).", "HSE06 single point, 4 runs (152 atoms): 328 to 542 s each on 16 vCPUs (AMD EPYC)."]}